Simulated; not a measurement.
{"series": "Sharp joins with Au(111)", "what_changes": "the other conductor, and with it the match of the lattices", "about": "These values are gathered from the members' own records, and the series may have further members that aren't given here. A pair of members is compared in the methods that have both. The methods disagree on it if two put it in opposite orders, each by more than any stated margin, and it's otherwise too close to tell if one is within that margin. Signs are counted likewise. A percentage is null where the mean size is within the margin. Agreement between methods doesn't show that they're right.", "quantities": [{"quantity": "the specific resistance at 300 K, in fΩ m²", "methods_and_checks": ["Landauer transmission at zero bias between perfect leads, by plane-wave DFT, with every method on one structure. The value is 1/G − (1/G₁ + 1/G₂)/2, where G₁ and G₂ are the ballistic conductances of the two leads alone. This method missed its lab check. On sharp joins of 27 pairs of elemental metals, the main method differed from the resistances measured in cold, mostly sputtered multilayers by a factor of 1.8 on average, with 16 too high, and several off by over threefold. A magnet counted by a quarter of the sum of its two spins' resistances. Without the 4 pairs that mix most in those samples the mean factor was 1.6. Where two pairs' measurements differ by over 75%, it ordered them rightly 83% of the time. Through a layer of h-BN it was many orders of magnitude under the one measurement, whose transferred sheet may not have been in clean contact. We found no usable measurement for a conducting liner, a residue or a compound's join."], "members": [{"member": "Cu(111)", "note": "3:4 cells of Au:Cu, with their closest rows 30° apart and strains of up to 0.1%. Other forms, in r²SCAN: 0.303 (0.01 J/m² higher).", "r²SCAN": 0.266, "PBEsol": 0.259, "LAK": 0.279, "PBEsol+SOC": 0.262}, {"member": "Ir(111)", "note": "12:13 cells of Au:Ir, with their closest rows 16° apart and strains of up to 1.5%. Other forms, in r²SCAN: 0.678 (0.02 J/m² higher).", "r²SCAN": 0.687, "PBEsol": 0.7, "LAK": 0.678, "PBEsol+SOC": 0.715}, {"member": "Mo(110)", "note": "14:15 cells of Au:Mo, with their closest rows 0° apart and strains of up to 1.0%. Other forms, in r²SCAN: 1.99 (0.02 J/m² higher).", "r²SCAN": 1.87, "PBEsol": 1.81, "LAK": 1.95, "PBEsol+SOC": 1.79}, {"member": "Rh(111)", "note": "13:16 cells of Au:Rh, with their closest rows 14° apart and strains of up to 1.1%. Other forms, in r²SCAN: 0.552 (0.02 J/m² higher).", "r²SCAN": 0.512, "PBEsol": 0.524, "LAK": 0.496, "PBEsol+SOC": 0.536}, {"member": "Ru(0001)", "note": "13:16 cells of Au:Ru, with their closest rows 14° apart and strains of up to 1.4%.", "r²SCAN": 1.36, "PBEsol": 1.36, "LAK": 1.37, "PBEsol+SOC": 1.32}, {"member": "W(110)", "note": "14:15 cells of Au:W, with their closest rows 0° apart and strains of up to 1.3%. Other forms, in r²SCAN: 3.11 (0.02 J/m² higher).", "r²SCAN": 3.02, "PBEsol": 2.79, "LAK": 3.53, "PBEsol+SOC": 3.0}], "agreement": {"margin": 0.02, "all methods": {"on_each_member's_sign": {"agree": 6, "disagree": 0}, "on_each_pair's_order": {"agree": 15, "disagree": 0}}, "PBEsol against r²SCAN": {"on_each_member's_sign": {"agree": 6, "disagree": 0}, "on_each_pair's_order": {"agree": 15, "disagree": 0}, "mean_difference": -0.0453, "mean_absolute_difference_as_percent_of_the_mean_size": 4.2, "mean_absolute_difference_in_changes_between_members_as_percent_of_their_mean_size": 7.8}, "LAK against r²SCAN": {"on_each_member's_sign": {"agree": 6, "disagree": 0}, "on_each_pair's_order": {"agree": 15, "disagree": 0}, "mean_difference": 0.098, "mean_absolute_difference_as_percent_of_the_mean_size": 8.3, "mean_absolute_difference_in_changes_between_members_as_percent_of_their_mean_size": 15.7}, "PBEsol+SOC against r²SCAN": {"on_each_member's_sign": {"agree": 6, "disagree": 0}, "on_each_pair's_order": {"agree": 15, "disagree": 0}, "mean_difference": -0.0153, "mean_absolute_difference_as_percent_of_the_mean_size": 2.5, "mean_absolute_difference_in_changes_between_members_as_percent_of_their_mean_size": 4.0}}}, {"quantity": "the work of adhesion (the least, where several interfaces were parted), in J/m²", "methods_and_checks": ["Plane-wave DFT, at 0 K, with the other methods as single points. Works of adhesion missed our lab check, on 12 similar pairs, nearly all with Cu. Clean cells at 0 K differed from the measurements, most of which were made hot, by 99% of their size on average (10 too high)."], "members": [{"member": "Cu(111)", "note": "3:4 cells of Au:Cu, with their closest rows 30° apart and strains of up to 0.1%.", "r²SCAN": 2.23, "PBEsol": 2.4, "RPBE": 1.48}, {"member": "Ir(111)", "note": "12:13 cells of Au:Ir, with their closest rows 16° apart and strains of up to 1.5%.", "r²SCAN": 2.41, "PBEsol": 2.67, "RPBE": 1.72}, {"member": "Mo(110)", "note": "14:15 cells of Au:Mo, with their closest rows 0° apart and strains of up to 1.0%.", "r²SCAN": 3.14, "PBEsol": 3.44, "RPBE": 2.46}, {"member": "Rh(111)", "note": "13:16 cells of Au:Rh, with their closest rows 14° apart and strains of up to 1.1%.", "r²SCAN": 2.45, "PBEsol": 2.68, "RPBE": 1.73}, {"member": "Ru(0001)", "note": "13:16 cells of Au:Ru, with their closest rows 14° apart and strains of up to 1.4%.", "r²SCAN": 2.7, "PBEsol": 2.96, "RPBE": 2.0}, {"member": "W(110)", "note": "14:15 cells of Au:W, with their closest rows 0° apart and strains of up to 1.3%.", "r²SCAN": 3.21, "PBEsol": 3.52, "RPBE": 2.55}], "agreement": {"margin": 0.05, "all methods": {"on_each_member's_sign": {"agree": 6, "disagree": 0}, "on_each_pair's_order": {"agree": 14, "disagree": 0, "too_close_to_tell": 1}}, "PBEsol against r²SCAN": {"on_each_member's_sign": {"agree": 6, "disagree": 0}, "on_each_pair's_order": {"agree": 14, "disagree": 0, "too_close_to_tell": 1}, "mean_difference": 0.255, "mean_absolute_difference_as_percent_of_the_mean_size": 9.5, "mean_absolute_difference_in_changes_between_members_as_percent_of_their_mean_size": 12.4}, "RPBE against r²SCAN": {"on_each_member's_sign": {"agree": 6, "disagree": 0}, "on_each_pair's_order": {"agree": 14, "disagree": 0, "too_close_to_tell": 1}, "mean_difference": -0.7, "mean_absolute_difference_as_percent_of_the_mean_size": 26.0, "mean_absolute_difference_in_changes_between_members_as_percent_of_their_mean_size": 7.9}}}]}